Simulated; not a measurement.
{"material": "Pnma LaLuO₃(100) on Im-3m Nb(110)", "what": "A dielectric film's permittivity, and the inverse capacitance of its ideal interface, calculated in r²SCAN+rVV10", "check_against_measurements": "The interface capacitance from this method failed its check against measurements, so it is only an ideal, abrupt interface's and shouldn't be taken for a real device's. On six measured capacitors it did worse than guessing, being about 60 m²/F too low for two of amorphous Al₂O₃, for which sapphire stood in, and from 7 too low to 9 too high for the others. The permittivities were far better than guessing, but also missed the bars that were set beforehand: the static one through a few crystals with soft modes, and the electronic one narrowly.", "cell": {"method": "Both lattices are from r²SCAN+rVV10 in VASP, and the electrode is strained to fit the film. This is the pair's smallest fit, whose faces needn't be those that would grow. The learned potential PET-MAD, with D3's dispersion, relaxed 32 placings and chose the endings and how the two lie. r²SCAN+rVV10 in our DFT code then relaxed the stack to 0.01 eV/Å, within any symmetry that it nearly had, and with the electrode's last 3 Å held where that potential left it. The DFT runs have no spin. It wasn't searched for unstable modes, and nothing tests whether the two would react.", "film": {"bulk_lattice_lengths_A": [5.956, 8.295, 5.778], "atoms": 90, "thickness_between_outer_atoms_A": 26.2, "plane_at_the_interface_before_relaxing": "2 O"}, "electrode": {"bulk_lattice_lengths_A": [3.294, 3.294, 3.294], "atoms": 30, "thickness_between_outer_atoms_A": 9.2, "plane_at_the_interface_before_relaxing": "6 Nb", "strain_in_the_plane": "+2.8% and +1.3%"}, "shortest_distance_across": "2.18 Å, from the electrode's Nb to the film's O"}, "with_frozen_ions": {"method": "r²SCAN+rVV10, with electrons and then holes drawn in by a charged sheet over the film. The ions are frozen.", "program": "our DFT code", "no_value": "The gate changed the filling of the film's own levels by more than our limit, which is 2% of the added carriers, with both electrons and holes. That says nothing of a real stack's leakage, since this functional's gaps are too narrow and the levels may belong to the film's cut faces."}, "bulk_crystal": {"method": "The dielectric response of the film's bulk crystal in r²SCAN+rVV10, along the film's normal, at 0 K and in a fixed cell", "program": "our DFT code", "known_error": "Against measurements, the electronic value was 5% too high on average (41 crystals). The static one was a median of 5% off (43), but up to 60% too high where a mode is soft, and over three times too high in rutile.", "warnings": ["Some of these results are doubtful; see the notes after them."], "pressure_at_this_lattice_GPa": 2.5, "static_permittivity": 25.0, "electronic_permittivity": 4.44, "notes_on_the_results": {"warnings": ["The static dielectric tensor may be off by 0.1% because a polar mode is soft. Rerun with .accuracy('high') and without any SCF tolerance, then compare the two tensors."]}}, "structure": {"about": "As relaxed above. The first 90 atoms are the film's.", "cell_in_the_plane_A": [[5.778, 0.0], [0.0, 8.295]], "symbols": "O O La O Lu Lu O La O O O O La O Lu Lu O La O O O O La O Lu Lu O La O O O O La O Lu Lu O La O O O O La O Lu Lu O La O O O O La O Lu Lu O La O O O O La O Lu Lu O La O O O O La O Lu Lu O La O O O O La O Lu Lu O La O O Nb Nb Nb Nb Nb Nb Nb Nb Nb Nb Nb Nb Nb Nb Nb Nb Nb Nb Nb Nb Nb Nb Nb Nb Nb Nb Nb Nb Nb Nb", "positions_A": "3.60 4.02 42.66; 3.60 0.15 42.66; 2.87 6.24 42.02; 0.52 2.09 42.18; 5.54 0.12 41.77; 5.54 4.06 41.77; 5.18 6.24 41.67; 2.76 2.09 41.67; 1.57 4.70 40.63; 1.57 7.77 40.63; 4.62 3.68 39.95; 4.62 0.50 39.95; 0.04 6.24 39.17; 2.09 2.09 39.18; 2.78 0.03 38.86; 2.78 4.15 38.86; 3.47 6.24 38.65; 5.62 2.09 38.48; 1.06 4.69 37.63; 1.06 7.78 37.63; 3.91 3.65 37.01; 3.91 0.53 37.01; 2.70 6.24 36.17; 0.60 2.09 36.12; -0.10 0.00 35.82; -0.10 4.17 35.82; 4.98 6.24 35.53; 2.88 2.09 35.52; 1.67 4.70 34.64; 1.67 7.78 34.64; 4.57 3.64 34.00; 4.57 0.54 34.00; -0.01 6.24 33.12; 2.10 2.09 33.12; 2.79 0.01 32.82; 2.79 4.17 32.82; 3.49 6.24 32.51; 5.60 2.09 32.51; 1.02 4.68 31.64; 1.02 7.79 31.64; 3.91 3.64 30.99; 3.91 0.54 30.99; 2.71 6.24 30.12; 0.60 2.09 30.11; -0.10 0.02 29.81; -0.10 4.16 29.81; 4.99 6.24 29.51; 2.88 2.09 29.51; 1.68 4.68 28.64; 1.68 7.79 28.63; 4.57 3.64 27.98; 4.57 0.53 27.98; -0.01 6.24 27.11; 2.10 2.09 27.11; 2.79 0.02 26.80; 2.79 4.16 26.81; 3.49 6.24 26.50; 5.60 2.09 26.49; 1.03 4.69 25.63; 1.02 7.79 25.62; 3.91 3.64 24.98; 3.90 0.54 24.97; 2.71 6.24 24.10; 0.59 2.09 24.08; -0.10 0.01 23.80; -0.10 4.17 23.81; 4.98 6.24 23.51; 2.88 2.10 23.48; 1.66 4.69 22.61; 1.65 7.78 22.60; 4.55 3.67 22.00; 4.54 0.53 21.98; 0.00 6.22 21.08; 2.14 2.09 21.05; 2.80 8.29 20.79; 2.80 4.19 20.79; 3.51 6.24 20.50; 5.60 2.11 20.54; 1.06 4.70 19.56; 1.05 7.74 19.55; 3.96 3.72 18.99; 3.89 0.42 18.94; 2.75 6.26 18.08; 0.50 2.07 18.29; 5.66 8.29 17.78; 5.69 4.16 17.73; 5.06 6.21 17.40; 2.73 2.13 17.71; 1.84 4.45 16.63; 1.67 8.07 16.45; 1.07 3.46 6.00; 0.11 4.85 8.16; 1.09 3.46 10.42; 0.15 4.82 12.72; 1.12 3.42 14.85; 2.03 6.23 6.00; 1.07 7.61 8.16; 2.04 6.23 10.47; 1.11 7.57 12.72; 2.10 6.20 15.00; 3.00 0.70 6.00; 2.03 2.08 8.16; 3.01 0.68 10.44; 2.09 2.03 12.64; 3.18 0.56 14.90; 3.96 3.46 6.00; 2.99 4.85 8.16; 3.98 3.47 10.43; 3.05 4.84 12.70; 4.12 3.37 14.82; 4.92 6.23 6.00; 3.96 7.61 8.16; 4.93 6.22 10.48; 4.01 7.58 12.72; 4.81 6.18 15.17; 0.11 0.70 6.00; 4.92 2.08 8.16; 0.13 0.68 10.43; 4.98 2.06 12.64; 0.30 0.71 14.87"}, "run_times": ["structure search with the learned potential PET-MAD and D3 (120 atoms): 158 s on 16 vCPUs (AMD EPYC).", "r²SCAN+rVV10 relaxation of the stack in our DFT code (120 atoms): 1,304 s on 16 vCPUs (AMD EPYC).", "r²SCAN+rVV10 gating of the stack with frozen ions in our DFT code, 2 runs (120 atoms): 770 to 798 s each on 32 vCPUs (AMD EPYC).", "r²SCAN+rVV10 dielectric response of the bulk crystal in our DFT code (20 atoms): 229 s on 16 vCPUs (AMD EPYC)."]}